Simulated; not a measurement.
{"material": "amorphous Ga₀.₆Hf₀.₄O₁.₂₄N₀.₃₁ on GaN", "family": "amorphous insulators on GaN and silicon carbide", "design": {"channel": "GaN", "host": "Ga", "guest": "Hf", "share": 0.4, "nitrogen": 0.2}, "what": "one periodic stack of amorphous Ga₀.₆Hf₀.₄O₁.₂₄N₀.₃₁ and GaN(0001), with two interfaces", "formula": "Ga148Hf19H18N136O65", "method": "Quenched from the melt with the learned potential PET-MAD, and partly relaxed in r²SCAN with the channel's inner planes held. The barriers use this stack's line-up, HSE06 edges for the channel, and dielectric-dependent PBE0 edges for the vibrating glass. The channel is two mirrored halves, whose backs are capped with hydrogen and face each other across a gap.", "check_against_measurements": {"summary": "Barriers for holes were compared with 18 photoemission values from three groups, mostly of simple oxides on GaN. A change of insulator within one group's values was 0.63 eV off, against 1.03 eV for predicting no change, but among the metal oxides alone it was hardly better than predicting no change. Barriers for electrons failed the same check (1.6 eV off, no better than no change), and oxynitrides, the interface's own dipole and the other properties are unchecked.", "properties": {"barrier for holes": {"bar": "missed, with an error in a change of 0.63 eV, where 0.5 was allowed and predicting no change gives 1.03", "least_change_taken_as_resolved": "0.65 eV"}}, "failed": {"barrier for electrons": "an error in a change of 1.63 eV, against a bar of 0.50 and 1.60 for predicting no change"}}, "known_limit": "Against 12 measured cases on GaN and SiC, ten of this method's conduction edges were within about 0.8 eV, as often high as low. MgO's was about 3 eV too low, and that of an oxide of Al and Ti 1.5 eV too high. So a change in the barrier for electrons between insulators was no better than predicting none.", "caveats": ["By our own rule, a cell is partly crystallised if its cations' strongest Bragg peak is over half a perfect crystal's. Glassy ones have 0.15 to 0.4 of it, and some lie between.", "The hybrid's gaps of these glasses can miss those of real films by about 2 eV either way. Silica's is 9.9 eV against a measured 8.9 (Afanas'ev and Stesmans, 2000), and MgO's barriers on GaN are 2.3 eV for holes and 0.1 for electrons, against a measured 1.2 and 2.8 (Supardan and colleagues, 2019)."], "against_photoemission": "This very pair wasn't compared. In the check's Ga₂O₃ on GaN, the insulator's conduction edge over the channel's valence edge is 0.38 eV below one group's measured value, and the barrier for holes is within 0.1 eV of one group's measured value. Nitrogen moves the valence edge, and this design may miss by another amount.", "quench_ps": 13.8, "partly_crystallised": false, "strongest_bragg_peak_of_the_cations": 0.208, "barriers_ev": {"electrons": 1.289, "holes": 0.177}, "r2scan_gap_at_one_k_point_ev": 1.318, "largest_force_left_ev_angstrom": 0.159, "structure_from_learned_potential": {"lattice_angstrom": [[9.567, 5.524, 0.0], [-9.567, 5.524, 0.0], [0.0, 0.0, 46.299]], "sites_fractional": [["Ga", 0.0003, 0.5017, 0.6054], ["Ga", 0.1733, 0.839, 0.605], ["Ga", 0.0046, 0.0019, 0.6086], ["Ga", 0.1697, 0.3369, 0.6061], ["Ga", 0.332, 0.6639, 0.6052], ["Ga", 0.3421, 0.1733, 0.6078], ["Ga", 0.5016, 0.5023, 0.6023], ["Ga", 0.6708, 0.8364, 0.6063], ["Ga", 0.5053, 0.0006, 0.604], ["Ga", 0.6654, 0.3307, 0.6055], ["Ga", 0.8332, 0.6654, 0.6044], ["Ga", 0.8407, 0.1678, 0.607], ["N", 0.1665, 0.6684, 0.592], ["N", 0.3404, 0.0062, 0.5916], ["N", 0.1709, 0.1691, 0.5932], ["N", 0.3322, 0.5004, 0.591], ["N", 0.5012, 0.83, 0.5921], ["N", 0.5037, 0.3353, 0.5912], ["N", 0.6703, 0.6716, 0.5913], ["N", 0.8385, 0.0007, 0.5927], ["N", 0.6737, 0.168, 0.5924], ["N", 0.833, 0.4982, 0.5919], ["N", 0.0023, 0.8344, 0.5932], ["N", 0.0022, 0.3356, 0.5926], ["Ga", 0.1665, 0.667, 0.5497], ["Ga", 0.3343, 0.0016, 0.5498], ["Ga", 0.1673, 0.1667, 0.5508], ["Ga", 0.3323, 0.4997, 0.5492], ["Ga", 0.5003, 0.8324, 0.5498], ["Ga", 0.4999, 0.3324, 0.5495], ["Ga", 0.6674, 0.6681, 0.5494], ["Ga", 0.8345, 0.0001, 0.5504], ["Ga", 0.6682, 0.1671, 0.55], ["Ga", 0.8331, 0.4994, 0.5497], ["Ga", 0.0005, 0.8343, 0.5503], ["Ga", 0.0001, 0.3332, 0.5501], ["N", 0.0, 0.5, 0.5361], ["N", 0.1667, 0.8333, 0.5361], ["N", 0.0, 0.0, 0.5361], ["N", 0.1667, 0.3333, 0.5361], ["N", 0.3333, 0.6667, 0.5361], ["N", 0.3333, 0.1667, 0.5361], ["N", 0.5, 0.5, 0.5361], ["N", 0.6667, 0.8333, 0.5361], ["N", 0.5, 0.0, 0.5361], ["N", 0.6667, 0.3333, 0.5361], ["N", 0.8333, 0.6667, 0.5361], ["N", 0.8333, 0.1667, 0.5361], ["Ga", 0.0, 0.5, 0.4938], ["Ga", 0.1667, 0.8333, 0.4938], ["Ga", 0.0, 0.0, 0.4938], ["Ga", 0.1667, 0.3333, 0.4938], ["Ga", 0.3333, 0.6667, 0.4938], ["Ga", 0.3333, 0.1667, 0.4938], ["Ga", 0.5, 0.5, 0.4938], ["Ga", 0.6667, 0.8333, 0.4938], ["Ga", 0.5, 0.0, 0.4938], ["Ga", 0.6667, 0.3333, 0.4938], ["Ga", 0.8333, 0.6667, 0.4938], ["Ga", 0.8333, 0.1667, 0.4938], ["N", 0.1667, 0.6667, 0.48], ["N", 0.3333, 1.0, 0.48], ["N", 0.1667, 0.1667, 0.48], ["N", 0.3333, 0.5, 0.48], ["N", 0.5, 0.8333, 0.48], ["N", 0.5, 0.3333, 0.48], ["N", 0.6667, 0.6667, 0.48], ["N", 0.8333, 1.0, 0.48], ["N", 0.6667, 0.1667, 0.48], ["N", 0.8333, 0.5, 0.48], ["N", 0.0, 0.8333, 0.48], ["N", 1.0, 0.3333, 0.48], ["Ga", 0.1667, 0.6667, 0.4377], ["Ga", 0.3333, 1.0, 0.4377], ["Ga", 0.1667, 0.1667, 0.4377], ["Ga", 0.3333, 0.5, 0.4377], ["Ga", 0.5, 0.8333, 0.4377], ["Ga", 0.5, 0.3333, 0.4377], ["Ga", 0.6667, 0.6667, 0.4377], ["Ga", 0.8333, 1.0, 0.4377], ["Ga", 0.6667, 0.1667, 0.4377], ["Ga", 0.8333, 0.5, 0.4377], ["Ga", 0.0, 0.8333, 0.4377], ["Ga", 1.0, 0.3333, 0.4377], ["N", 0.0, 0.5, 0.4239], ["N", 0.1667, 0.8333, 0.4239], ["N", 0.0, 0.0, 0.4239], ["N", 0.1667, 0.3333, 0.4239], ["N", 0.3333, 0.6667, 0.4239], ["N", 0.3333, 0.1667, 0.4239], ["N", 0.5, 0.5, 0.4239], ["N", 0.6667, 0.8333, 0.4239], ["N", 0.5, 0.0, 0.4239], ["N", 0.6667, 0.3333, 0.4239], ["N", 0.8333, 0.6667, 0.4239], ["N", 0.8333, 0.1667, 0.4239], ["Ga", 0.0, 0.5, 0.3816], ["Ga", 0.1667, 0.8333, 0.3816], ["Ga", 0.0, 0.0, 0.3816], ["Ga", 0.1667, 0.3333, 0.3816], ["Ga", 0.3333, 0.6667, 0.3816], ["Ga", 0.3333, 0.1667, 0.3816], ["Ga", 0.5, 0.5, 0.3816], ["Ga", 0.6667, 0.8333, 0.3816], ["Ga", 0.5, 0.0, 0.3816], ["Ga", 0.6667, 0.3333, 0.3816], ["Ga", 0.8333, 0.6667, 0.3816], ["Ga", 0.8333, 0.1667, 0.3816], ["N", 0.1667, 0.6667, 0.3678], ["N", 0.3333, 1.0, 0.3678], ["N", 0.1667, 0.1667, 0.3678], ["N", 0.3333, 0.5, 0.3678], ["N", 0.5, 0.8333, 0.3678], ["N", 0.5, 0.3333, 0.3678], ["N", 0.6667, 0.6667, 0.3678], ["N", 0.8333, 1.0, 0.3678], ["N", 0.6667, 0.1667, 0.3678], ["N", 0.8333, 0.5, 0.3678], ["N", 0.0, 0.8333, 0.3678], ["N", 1.0, 0.3333, 0.3678], ["H", 0.3333, 1.0, 0.3458], ["H", 0.1667, 0.1667, 0.3458], ["H", 0.3333, 0.5, 0.3458], ["H", 0.5, 0.8333, 0.3458], ["H", 0.6667, 0.6667, 0.3458], ["H", 0.6667, 0.1667, 0.3458], ["H", 0.8333, 0.5, 0.3458], ["H", 0.0, 0.8333, 0.3458], ["H", 1.0, 0.3333, 0.3458], ["Ga", 0.0072, 0.5043, 0.9991], ["Ga", 0.1684, 0.8353, 0.0019], ["Ga", 0.999, 0.0006, 0.0004], ["Ga", 0.1699, 0.3403, 0.9977], ["Ga", 0.34, 0.6715, 0.003], ["Ga", 0.3375, 0.1709, 0.0072], ["Ga", 0.5006, 0.5013, 0.001], ["Ga", 0.6702, 0.8382, 0.0005], ["Ga", 0.5061, 0.0027, 0.9992], ["Ga", 0.6721, 0.3381, 0.0015], ["Ga", 0.8387, 0.67, 0.9991], ["Ga", 0.8346, 0.1717, 0.9985], ["N", 0.1705, 0.6702, 0.0148], ["N", 0.3383, 0.0031, 0.0137], ["N", 0.1685, 0.1706, 0.0124], ["N", 0.3337, 0.5011, 0.0147], ["N", 0.5053, 0.8394, 0.0151], ["N", 0.5051, 0.3358, 0.0152], ["N", 0.6704, 0.6691, 0.0129], ["N", 0.8368, 0.0072, 0.0138], ["N", 0.6696, 0.1699, 0.0137], ["N", 0.8394, 0.5042, 0.0136], ["N", 0.0019, 0.8365, 0.0144], ["N", 0.0018, 0.3344, 0.0129], ["Ga", 0.1665, 0.6662, 0.0566], ["Ga", 0.3345, 0.9988, 0.0569], ["Ga", 0.165, 0.1675, 0.0563], ["Ga", 0.3328, 0.4995, 0.0564], ["Ga", 0.5011, 0.8344, 0.0566], ["Ga", 0.5024, 0.3352, 0.0575], ["Ga", 0.6677, 0.6675, 0.0557], ["Ga", 0.8334, 0.0014, 0.0559], ["Ga", 0.6675, 0.1667, 0.056], ["Ga", 0.8351, 0.5012, 0.0559], ["Ga", 0.9996, 0.8332, 0.0563], ["Ga", 0.9999, 0.3333, 0.0554], ["N", 0.0, 0.5, 0.0699], ["N", 0.1667, 0.8333, 0.0699], ["N", 0.0, 0.0, 0.0699], ["N", 0.1667, 0.3333, 0.0699], ["N", 0.3333, 0.6667, 0.0699], ["N", 0.3333, 0.1667, 0.0699], ["N", 0.5, 0.5, 0.0699], ["N", 0.6667, 0.8333, 0.0699], ["N", 0.5, 0.0, 0.0699], ["N", 0.6667, 0.3333, 0.0699], ["N", 0.8333, 0.6667, 0.0699], ["N", 0.8333, 0.1667, 0.0699], ["Ga", 0.0, 0.5, 0.1122], ["Ga", 0.1667, 0.8333, 0.1122], ["Ga", 0.0, 0.0, 0.1122], ["Ga", 0.1667, 0.3333, 0.1122], ["Ga", 0.3333, 0.6667, 0.1122], ["Ga", 0.3333, 0.1667, 0.1122], ["Ga", 0.5, 0.5, 0.1122], ["Ga", 0.6667, 0.8333, 0.1122], ["Ga", 0.5, 0.0, 0.1122], ["Ga", 0.6667, 0.3333, 0.1122], ["Ga", 0.8333, 0.6667, 0.1122], ["Ga", 0.8333, 0.1667, 0.1122], ["N", 0.1667, 0.6667, 0.126], ["N", 0.3333, 1.0, 0.126], ["N", 0.1667, 0.1667, 0.126], ["N", 0.3333, 0.5, 0.126], ["N", 0.5, 0.8333, 0.126], ["N", 0.5, 0.3333, 0.126], ["N", 0.6667, 0.6667, 0.126], ["N", 0.8333, 1.0, 0.126], ["N", 0.6667, 0.1667, 0.126], ["N", 0.8333, 0.5, 0.126], ["N", 0.0, 0.8333, 0.126], ["N", 1.0, 0.3333, 0.126], ["Ga", 0.1667, 0.6667, 0.1683], ["Ga", 0.3333, 1.0, 0.1683], ["Ga", 0.1667, 0.1667, 0.1683], ["Ga", 0.3333, 0.5, 0.1683], ["Ga", 0.5, 0.8333, 0.1683], ["Ga", 0.5, 0.3333, 0.1683], ["Ga", 0.6667, 0.6667, 0.1683], ["Ga", 0.8333, 1.0, 0.1683], ["Ga", 0.6667, 0.1667, 0.1683], ["Ga", 0.8333, 0.5, 0.1683], ["Ga", 0.0, 0.8333, 0.1683], ["Ga", 1.0, 0.3333, 0.1683], ["N", 0.0, 0.5, 0.1821], ["N", 0.1667, 0.8333, 0.1821], ["N", 0.0, 0.0, 0.1821], ["N", 0.1667, 0.3333, 0.1821], ["N", 0.3333, 0.6667, 0.1821], ["N", 0.3333, 0.1667, 0.1821], ["N", 0.5, 0.5, 0.1821], ["N", 0.6667, 0.8333, 0.1821], ["N", 0.5, 0.0, 0.1821], ["N", 0.6667, 0.3333, 0.1821], ["N", 0.8333, 0.6667, 0.1821], ["N", 0.8333, 0.1667, 0.1821], ["Ga", 0.0, 0.5, 0.2244], ["Ga", 0.1667, 0.8333, 0.2244], ["Ga", 0.0, 0.0, 0.2244], ["Ga", 0.1667, 0.3333, 0.2244], ["Ga", 0.3333, 0.6667, 0.2244], ["Ga", 0.3333, 0.1667, 0.2244], ["Ga", 0.5, 0.5, 0.2244], ["Ga", 0.6667, 0.8333, 0.2244], ["Ga", 0.5, 0.0, 0.2244], ["Ga", 0.6667, 0.3333, 0.2244], ["Ga", 0.8333, 0.6667, 0.2244], ["Ga", 0.8333, 0.1667, 0.2244], ["N", 0.1667, 0.6667, 0.2382], ["N", 0.3333, 1.0, 0.2382], ["N", 0.1667, 0.1667, 0.2382], ["N", 0.3333, 0.5, 0.2382], ["N", 0.5, 0.8333, 0.2382], ["N", 0.5, 0.3333, 0.2382], ["N", 0.6667, 0.6667, 0.2382], ["N", 0.8333, 1.0, 0.2382], ["N", 0.6667, 0.1667, 0.2382], ["N", 0.8333, 0.5, 0.2382], ["N", 0.0, 0.8333, 0.2382], ["N", 1.0, 0.3333, 0.2382], ["H", 0.3333, 1.0, 0.2602], ["H", 0.1667, 0.1667, 0.2602], ["H", 0.3333, 0.5, 0.2602], ["H", 0.5, 0.8333, 0.2602], ["H", 0.6667, 0.6667, 0.2602], ["H", 0.6667, 0.1667, 0.2602], ["H", 0.8333, 0.5, 0.2602], ["H", 0.0, 0.8333, 0.2602], ["H", 1.0, 0.3333, 0.2602], ["Hf", 0.4901, 0.6497, 0.7205], ["O", 0.4415, 0.082, 0.8002], ["Ga", 0.2074, 0.0235, 0.6625], ["O", 0.36, 0.6935, 0.9634], ["N", 0.465, 0.7127, 0.8588], ["O", 0.6846, 0.8397, 0.6477], ["O", 0.7767, 0.4525, 0.8583], ["O", 0.5204, 0.5976, 0.8095], ["N", 0.184, 0.7036, 0.6949], ["Ga", 0.334, 0.7571, 0.8752], ["O", 0.6666, 0.3266, 0.6462], ["O", 0.6482, 0.4075, 0.8015], ["O", 0.0746, 0.1015, 0.8653], ["Ga", 0.1527, 0.5535, 0.8247], ["O", 0.4592, 0.7878, 0.7479], ["O", 0.8153, 0.3788, 0.7545], ["Ga", 0.3262, 0.6396, 0.77], ["Hf", 0.1408, 0.5262, 0.675], ["Ga", 0.6557, 0.1793, 0.9422], ["O", 0.9724, 0.7581, 0.8624], ["O", 0.8042, 0.4765, 0.6998], ["Ga", 0.4092, 0.075, 0.8377], ["N", 0.9733, 0.346, 0.8755], ["O", 0.5431, 0.5288, 0.8635], ["O", 0.6727, 0.5166, 0.911], ["O", 0.5131, 0.8342, 0.6941], ["Hf", 0.5135, 0.9764, 0.7268], ["O", 0.4642, 0.4534, 0.9638], ["O", 0.9748, 0.9747, 0.9609], ["Ga", 0.7907, 0.2938, 0.8808], ["O", 0.1588, 0.6537, 0.8586], ["O", 0.3585, 0.3272, 0.9052], ["O", 0.7981, 0.7489, 0.694], ["O", 0.987, 0.5429, 0.8066], ["Ga", 0.9928, 0.0705, 0.7382], ["O", 0.3909, 0.0114, 0.6918], ["O", 0.8574, 0.1472, 0.6472], ["Hf", 0.0316, 0.8606, 0.9348], ["O", 0.1881, 0.2618, 0.6944], ["O", 0.869, 0.8603, 0.9081], ["Ga", 0.9414, 0.9138, 0.6829], ["O", 0.9721, 0.2286, 0.7505], ["Hf", 0.821, 0.2519, 0.724], ["O", 0.1688, 0.835, 0.9621], ["Ga", 0.8138, 0.5338, 0.8196], ["Hf", 0.8205, 0.076, 0.7881], ["O", 0.9828, 0.5015, 0.6462], ["O", 0.5246, 0.0134, 0.9594], ["N", 0.8077, 0.6837, 0.8018], ["N", 0.375, 0.5078, 0.7541], ["Hf", 0.6265, 0.7358, 0.8867], ["Ga", 0.8016, 0.6174, 0.72], ["Ga", 0.3963, 0.5303, 0.8419], ["Ga", 0.8177, 0.4867, 0.661], ["Ga", 0.7047, 0.7577, 0.8174], ["O", 0.053, 0.7046, 0.9141], ["Ga", 0.9146, 0.7938, 0.7717], ["O", 0.6752, 0.8673, 0.9615], ["O", 0.8251, 0.1829, 0.9564], ["O", 0.1681, 0.354, 0.6467], ["Ga", 0.5362, 0.9997, 0.8913], ["O", 0.7047, 0.0665, 0.7476], ["N", 0.973, 0.6967, 0.7453], ["Ga", 0.9507, 0.91, 0.869], ["O", 0.7997, 0.6328, 0.6443], ["O", 0.9488, 0.1461, 0.8194], ["O", 0.6795, 0.3401, 0.9612], ["Ga", 0.2409, 0.1484, 0.885], ["O", 0.5454, 0.5509, 0.6914], ["N", 0.6672, 0.1359, 0.6931], ["O", 0.0147, 0.3668, 0.7027], ["O", 0.1407, 0.5282, 0.7566], ["Ga", 0.4895, 0.8394, 0.8265], ["Ga", 0.1427, 0.8078, 0.7211], ["Ga", 0.0314, 0.1841, 0.6668], ["O", 0.4473, 0.2957, 0.7655], ["O", 0.1673, 0.0062, 0.9108], ["Ga", 0.6601, 0.665, 0.6612], ["O", 0.526, 0.9895, 0.6436], ["Hf", 0.5454, 0.3722, 0.8827], ["N", 0.3652, 0.1915, 0.6491], ["O", 0.1144, 0.9453, 0.6999], ["O", 0.4985, 0.6517, 0.9206], ["Hf", 0.3495, 0.4606, 0.9335], ["O", 0.3177, 0.7057, 0.8058], ["N", 0.621, 0.1944, 0.9015], ["O", 0.919, 0.057, 0.7001], ["O", 0.2963, 0.9419, 0.7424], ["O", 0.4964, 0.5177, 0.6413], ["N", 0.2077, 0.4218, 0.8334], ["Hf", 0.545, 0.4943, 0.7761], ["Hf", 0.3736, 0.3696, 0.673], ["Hf", 0.6108, 0.2303, 0.7816], ["O", 0.1868, 0.1872, 0.7449], ["Hf", 0.0154, 0.3599, 0.9264], ["O", 0.2993, 0.6578, 0.6451], ["Ga", 0.7797, 0.5034, 0.9387], ["O", 0.302, 0.5232, 0.7], ["N", 0.3935, 0.1975, 0.8608], ["Ga", 0.6853, 0.0142, 0.6656], ["Hf", 0.207, 0.6952, 0.9384], ["O", 0.1686, 0.3524, 0.9579], ["N", 0.3714, 0.8399, 0.9123], ["O", 0.876, 0.4392, 0.9142], ["O", 0.8627, 0.668, 0.9594], ["Ga", 0.5159, 0.8281, 0.9379], ["Ga", 0.046, 0.2591, 0.8493], ["O", 0.0404, 0.5155, 0.96], ["Hf", 0.8352, 0.0029, 0.9321], ["N", 0.0364, 0.0204, 0.6497], ["Ga", 0.9816, 0.5395, 0.7646], ["O", 0.6524, 0.8886, 0.8058], ["O", 0.9886, 0.1747, 0.9168], ["Hf", 0.9759, 0.5965, 0.878], ["O", 0.4489, 0.2754, 0.7003], ["N", 0.6585, 0.9318, 0.9053], ["O", 0.7348, 0.1856, 0.8028], ["O", 0.2021, 0.525, 0.9157], ["N", 0.4458, 0.9421, 0.8535], ["O", 0.5429, 0.1638, 0.7407], ["Ga", 0.531, 0.1861, 0.6732], ["O", 0.2118, 0.8728, 0.6443], ["Hf", 0.1762, 0.368, 0.7327], ["Hf", 0.3502, 0.8353, 0.6684], ["Hf", 0.3497, 0.1499, 0.7344], ["O", 0.7704, 0.8332, 0.8538], ["O", 0.6565, 0.6143, 0.7429], ["N", 0.8949, 0.9445, 0.7664]]}, "structure_after_r2scan": {"lattice_angstrom": [[9.567, 5.524, 0.0], [-9.567, 5.524, 0.0], [0.0, 0.0, 46.299]], "sites_fractional": [["Ga", 0.9975, 0.4984, 0.6057], ["Ga", 0.1705, 0.836, 0.6051], ["Ga", 0.0017, 0.9984, 0.6089], ["Ga", 0.1671, 0.3335, 0.6063], ["Ga", 0.3292, 0.661, 0.6057], ["Ga", 0.3388, 0.1703, 0.6081], ["Ga", 0.4987, 0.4988, 0.6027], ["Ga", 0.6681, 0.8327, 0.6068], ["Ga", 0.5023, 0.9968, 0.6043], ["Ga", 0.6623, 0.3273, 0.6057], ["Ga", 0.8303, 0.6617, 0.6048], ["Ga", 0.8374, 0.1643, 0.6072], ["N", 0.164, 0.6655, 0.592], ["N", 0.338, 0.0034, 0.5917], ["N", 0.1679, 0.166, 0.5932], ["N", 0.3298, 0.4978, 0.5911], ["N", 0.4988, 0.8266, 0.5922], ["N", 0.5012, 0.3324, 0.5912], ["N", 0.6677, 0.6683, 0.5915], ["N", 0.8356, 0.9976, 0.5928], ["N", 0.6708, 0.1647, 0.5925], ["N", 0.8304, 0.495, 0.5919], ["N", 0.9994, 0.8311, 0.5932], ["N", 0.9996, 0.3325, 0.5927], ["Ga", 0.1663, 0.6667, 0.55], ["Ga", 0.3343, 0.0015, 0.55], ["Ga", 0.167, 0.1665, 0.551], ["Ga", 0.332, 0.4995, 0.5495], ["Ga", 0.5001, 0.832, 0.55], ["Ga", 0.4997, 0.3322, 0.5496], ["Ga", 0.6672, 0.6679, 0.5496], ["Ga", 0.8341, 0.9997, 0.5507], ["Ga", 0.668, 0.1667, 0.5502], ["Ga", 0.8329, 0.4991, 0.5499], ["Ga", 0.0001, 0.834, 0.5505], ["Ga", 0.9999, 0.3329, 0.5503], ["N", 0.0, 0.5, 0.5361], ["N", 0.1667, 0.8333, 0.5361], ["N", 0.0, 0.0, 0.5361], ["N", 0.1667, 0.3333, 0.5361], ["N", 0.3333, 0.6667, 0.5361], ["N", 0.3333, 0.1667, 0.5361], ["N", 0.5, 0.5, 0.5361], ["N", 0.6667, 0.8333, 0.5361], ["N", 0.5, 0.0, 0.5361], ["N", 0.6667, 0.3333, 0.5361], ["N", 0.8333, 0.6667, 0.5361], ["N", 0.8333, 0.1667, 0.5361], ["Ga", 0.0, 0.5, 0.4938], ["Ga", 0.1667, 0.8333, 0.4938], ["Ga", 0.0, 0.0, 0.4938], ["Ga", 0.1667, 0.3333, 0.4938], ["Ga", 0.3333, 0.6667, 0.4938], ["Ga", 0.3333, 0.1667, 0.4938], ["Ga", 0.5, 0.5, 0.4938], ["Ga", 0.6667, 0.8333, 0.4938], ["Ga", 0.5, 0.0, 0.4938], ["Ga", 0.6667, 0.3333, 0.4938], ["Ga", 0.8333, 0.6667, 0.4938], ["Ga", 0.8333, 0.1667, 0.4938], ["N", 0.1667, 0.6667, 0.48], ["N", 0.3333, 1.0, 0.48], ["N", 0.1667, 0.1667, 0.48], ["N", 0.3333, 0.5, 0.48], ["N", 0.5, 0.8333, 0.48], ["N", 0.5, 0.3333, 0.48], ["N", 0.6667, 0.6667, 0.48], ["N", 0.8333, 1.0, 0.48], ["N", 0.6667, 0.1667, 0.48], ["N", 0.8333, 0.5, 0.48], ["N", 0.0, 0.8333, 0.48], ["N", 1.0, 0.3333, 0.48], ["Ga", 0.1667, 0.6667, 0.4377], ["Ga", 0.3333, 1.0, 0.4377], ["Ga", 0.1667, 0.1667, 0.4377], ["Ga", 0.3333, 0.5, 0.4377], ["Ga", 0.5, 0.8333, 0.4377], ["Ga", 0.5, 0.3333, 0.4377], ["Ga", 0.6667, 0.6667, 0.4377], ["Ga", 0.8333, 1.0, 0.4377], ["Ga", 0.6667, 0.1667, 0.4377], ["Ga", 0.8333, 0.5, 0.4377], ["Ga", 0.0, 0.8333, 0.4377], ["Ga", 1.0, 0.3333, 0.4377], ["N", 0.0, 0.5, 0.4239], ["N", 0.1667, 0.8333, 0.4239], ["N", 0.0, 0.0, 0.4239], ["N", 0.1667, 0.3333, 0.4239], ["N", 0.3333, 0.6667, 0.4239], ["N", 0.3333, 0.1667, 0.4239], ["N", 0.5, 0.5, 0.4239], ["N", 0.6667, 0.8333, 0.4239], ["N", 0.5, 0.0, 0.4239], ["N", 0.6667, 0.3333, 0.4239], ["N", 0.8333, 0.6667, 0.4239], ["N", 0.8333, 0.1667, 0.4239], ["Ga", 0.0, 0.5, 0.3816], ["Ga", 0.1667, 0.8333, 0.3816], ["Ga", 0.0, 0.0, 0.3816], ["Ga", 0.1667, 0.3333, 0.3816], ["Ga", 0.3333, 0.6667, 0.3816], ["Ga", 0.3333, 0.1667, 0.3816], ["Ga", 0.5, 0.5, 0.3816], ["Ga", 0.6667, 0.8333, 0.3816], ["Ga", 0.5, 0.0, 0.3816], ["Ga", 0.6667, 0.3333, 0.3816], ["Ga", 0.8333, 0.6667, 0.3816], ["Ga", 0.8333, 0.1667, 0.3816], ["N", 0.1667, 0.6667, 0.3678], ["N", 0.3333, 1.0, 0.3678], ["N", 0.1667, 0.1667, 0.3678], ["N", 0.3333, 0.5, 0.3678], ["N", 0.5, 0.8333, 0.3678], ["N", 0.5, 0.3333, 0.3678], ["N", 0.6667, 0.6667, 0.3678], ["N", 0.8333, 1.0, 0.3678], ["N", 0.6667, 0.1667, 0.3678], ["N", 0.8333, 0.5, 0.3678], ["N", 0.0, 0.8333, 0.3678], ["N", 1.0, 0.3333, 0.3678], ["H", 0.3333, 1.0, 0.3458], ["H", 0.1667, 0.1667, 0.3458], ["H", 0.3333, 0.5, 0.3458], ["H", 0.5, 0.8333, 0.3458], ["H", 0.6667, 0.6667, 0.3458], ["H", 0.6667, 0.1667, 0.3458], ["H", 0.8333, 0.5, 0.3458], ["H", 0.0, 0.8333, 0.3458], ["H", 1.0, 0.3333, 0.3458], ["Ga", 0.0027, 0.5017, 0.9988], ["Ga", 0.1644, 0.8332, 0.0014], ["Ga", 0.9947, 0.9982, 0.9998], ["Ga", 0.1655, 0.338, 0.9977], ["Ga", 0.3357, 0.6702, 0.0027], ["Ga", 0.3345, 0.1701, 0.0063], ["Ga", 0.4961, 0.4991, 0.0004], ["Ga", 0.6657, 0.8363, 1.0], ["Ga", 0.5023, 0.0011, 0.999], ["Ga", 0.6682, 0.3364, 0.0009], ["Ga", 0.8344, 0.6676, 0.9987], ["Ga", 0.8305, 0.1702, 0.9978], ["N", 0.1662, 0.6682, 0.0147], ["N", 0.3345, 0.0017, 0.0135], ["N", 0.165, 0.1683, 0.0124], ["N", 0.3301, 0.4998, 0.0146], ["N", 0.5018, 0.838, 0.015], ["N", 0.5021, 0.3348, 0.0151], ["N", 0.6664, 0.6673, 0.0127], ["N", 0.833, 0.0057, 0.0134], ["N", 0.6665, 0.1688, 0.0136], ["N", 0.8356, 0.5023, 0.0135], ["N", 0.9982, 0.8345, 0.0142], ["N", 0.9977, 0.3323, 0.0129], ["Ga", 0.1661, 0.666, 0.0563], ["Ga", 0.3341, 0.9987, 0.0565], ["Ga", 0.1646, 0.1673, 0.056], ["Ga", 0.3324, 0.4995, 0.0562], ["Ga", 0.5008, 0.8343, 0.0564], ["Ga", 0.5021, 0.335, 0.0571], ["Ga", 0.6672, 0.6672, 0.0553], ["Ga", 0.8329, 0.0014, 0.0555], ["Ga", 0.6673, 0.1667, 0.0557], ["Ga", 0.8346, 0.501, 0.0556], ["Ga", 0.9991, 0.833, 0.056], ["Ga", 0.9993, 0.333, 0.0551], ["N", 0.0, 0.5, 0.0699], ["N", 0.1667, 0.8333, 0.0699], ["N", 0.0, 0.0, 0.0699], ["N", 0.1667, 0.3333, 0.0699], ["N", 0.3333, 0.6667, 0.0699], ["N", 0.3333, 0.1667, 0.0699], ["N", 0.5, 0.5, 0.0699], ["N", 0.6667, 0.8333, 0.0699], ["N", 0.5, 0.0, 0.0699], ["N", 0.6667, 0.3333, 0.0699], ["N", 0.8333, 0.6667, 0.0699], ["N", 0.8333, 0.1667, 0.0699], ["Ga", 0.0, 0.5, 0.1122], ["Ga", 0.1667, 0.8333, 0.1122], ["Ga", 0.0, 0.0, 0.1122], ["Ga", 0.1667, 0.3333, 0.1122], ["Ga", 0.3333, 0.6667, 0.1122], ["Ga", 0.3333, 0.1667, 0.1122], ["Ga", 0.5, 0.5, 0.1122], ["Ga", 0.6667, 0.8333, 0.1122], ["Ga", 0.5, 0.0, 0.1122], ["Ga", 0.6667, 0.3333, 0.1122], ["Ga", 0.8333, 0.6667, 0.1122], ["Ga", 0.8333, 0.1667, 0.1122], ["N", 0.1667, 0.6667, 0.126], ["N", 0.3333, 1.0, 0.126], ["N", 0.1667, 0.1667, 0.126], ["N", 0.3333, 0.5, 0.126], ["N", 0.5, 0.8333, 0.126], ["N", 0.5, 0.3333, 0.126], ["N", 0.6667, 0.6667, 0.126], ["N", 0.8333, 1.0, 0.126], ["N", 0.6667, 0.1667, 0.126], ["N", 0.8333, 0.5, 0.126], ["N", 0.0, 0.8333, 0.126], ["N", 1.0, 0.3333, 0.126], ["Ga", 0.1667, 0.6667, 0.1683], ["Ga", 0.3333, 1.0, 0.1683], ["Ga", 0.1667, 0.1667, 0.1683], ["Ga", 0.3333, 0.5, 0.1683], ["Ga", 0.5, 0.8333, 0.1683], ["Ga", 0.5, 0.3333, 0.1683], ["Ga", 0.6667, 0.6667, 0.1683], ["Ga", 0.8333, 1.0, 0.1683], ["Ga", 0.6667, 0.1667, 0.1683], ["Ga", 0.8333, 0.5, 0.1683], ["Ga", 0.0, 0.8333, 0.1683], ["Ga", 1.0, 0.3333, 0.1683], ["N", 0.0, 0.5, 0.1821], ["N", 0.1667, 0.8333, 0.1821], ["N", 0.0, 0.0, 0.1821], ["N", 0.1667, 0.3333, 0.1821], ["N", 0.3333, 0.6667, 0.1821], ["N", 0.3333, 0.1667, 0.1821], ["N", 0.5, 0.5, 0.1821], ["N", 0.6667, 0.8333, 0.1821], ["N", 0.5, 0.0, 0.1821], ["N", 0.6667, 0.3333, 0.1821], ["N", 0.8333, 0.6667, 0.1821], ["N", 0.8333, 0.1667, 0.1821], ["Ga", 0.0, 0.5, 0.2244], ["Ga", 0.1667, 0.8333, 0.2244], ["Ga", 0.0, 0.0, 0.2244], ["Ga", 0.1667, 0.3333, 0.2244], ["Ga", 0.3333, 0.6667, 0.2244], ["Ga", 0.3333, 0.1667, 0.2244], ["Ga", 0.5, 0.5, 0.2244], ["Ga", 0.6667, 0.8333, 0.2244], ["Ga", 0.5, 0.0, 0.2244], ["Ga", 0.6667, 0.3333, 0.2244], ["Ga", 0.8333, 0.6667, 0.2244], ["Ga", 0.8333, 0.1667, 0.2244], ["N", 0.1667, 0.6667, 0.2382], ["N", 0.3333, 1.0, 0.2382], ["N", 0.1667, 0.1667, 0.2382], ["N", 0.3333, 0.5, 0.2382], ["N", 0.5, 0.8333, 0.2382], ["N", 0.5, 0.3333, 0.2382], ["N", 0.6667, 0.6667, 0.2382], ["N", 0.8333, 1.0, 0.2382], ["N", 0.6667, 0.1667, 0.2382], ["N", 0.8333, 0.5, 0.2382], ["N", 0.0, 0.8333, 0.2382], ["N", 1.0, 0.3333, 0.2382], ["H", 0.3333, 1.0, 0.2602], ["H", 0.1667, 0.1667, 0.2602], ["H", 0.3333, 0.5, 0.2602], ["H", 0.5, 0.8333, 0.2602], ["H", 0.6667, 0.6667, 0.2602], ["H", 0.6667, 0.1667, 0.2602], ["H", 0.8333, 0.5, 0.2602], ["H", 0.0, 0.8333, 0.2602], ["H", 1.0, 0.3333, 0.2602], ["Hf", 0.4793, 0.6429, 0.7209], ["O", 0.4236, 0.0694, 0.7995], ["Ga", 0.2035, 0.0179, 0.6633], ["O", 0.3498, 0.6906, 0.9635], ["N", 0.4526, 0.7017, 0.8593], ["O", 0.6799, 0.832, 0.6479], ["O", 0.7628, 0.4437, 0.8585], ["O", 0.5044, 0.5863, 0.8096], ["N", 0.1766, 0.6954, 0.6951], ["Ga", 0.3226, 0.7495, 0.8751], ["O", 0.6607, 0.3197, 0.6461], ["O", 0.6302, 0.3932, 0.8027], ["O", 0.0618, 0.0915, 0.8651], ["Ga", 0.1381, 0.5447, 0.825], ["O", 0.4458, 0.7794, 0.7485], ["O", 0.801, 0.3728, 0.7555], ["Ga", 0.3133, 0.6305, 0.7705], ["Hf", 0.1336, 0.5173, 0.6755], ["Ga", 0.6447, 0.1758, 0.9416], ["O", 0.959, 0.7508, 0.8618], ["O", 0.794, 0.4637, 0.7001], ["Ga", 0.3964, 0.0657, 0.8372], ["N", 0.9593, 0.3348, 0.8759], ["O", 0.5258, 0.515, 0.8636], ["O", 0.6618, 0.5197, 0.9099], ["O", 0.504, 0.8271, 0.6947], ["Hf", 0.5008, 0.9676, 0.7275], ["O", 0.4542, 0.4462, 0.9636], ["O", 0.9663, 0.9687, 0.9607], ["Ga", 0.7781, 0.2885, 0.8807], ["O", 0.1455, 0.6447, 0.859], ["O", 0.3471, 0.3167, 0.9056], ["O", 0.7939, 0.7382, 0.6942], ["O", 0.9727, 0.5338, 0.8071], ["Ga", 0.9774, 0.0609, 0.7384], ["O", 0.3801, 0.0052, 0.6912], ["O", 0.8516, 0.1417, 0.6472], ["Hf", 0.0229, 0.8549, 0.9343], ["O", 0.1773, 0.2519, 0.6946], ["O", 0.8601, 0.853, 0.9079], ["Ga", 0.9351, 0.9051, 0.6831], ["O", 0.9576, 0.2194, 0.7502], ["Hf", 0.8088, 0.2489, 0.7243], ["O", 0.1595, 0.8286, 0.9618], ["Ga", 0.7977, 0.522, 0.8195], ["Hf", 0.8027, 0.0653, 0.7884], ["O", 0.9767, 0.494, 0.6463], ["O", 0.5172, 0.0117, 0.9594], ["N", 0.7891, 0.6697, 0.8012], ["N", 0.3635, 0.5001, 0.7543], ["Hf", 0.6138, 0.7178, 0.8869], ["Ga", 0.7914, 0.6053, 0.7204], ["Ga", 0.3809, 0.5197, 0.8418], ["Ga", 0.8117, 0.4786, 0.6612], ["Ga", 0.6882, 0.7451, 0.8173], ["O", 0.0427, 0.6988, 0.9137], ["Ga", 0.8962, 0.7823, 0.7712], ["O", 0.6653, 0.8615, 0.9612], ["O", 0.816, 0.1803, 0.956], ["O", 0.1635, 0.3462, 0.6467], ["Ga", 0.5261, 0.9921, 0.8909], ["O", 0.6912, 0.0622, 0.7482], ["N", 0.9617, 0.6881, 0.7455], ["Ga", 0.9354, 0.9016, 0.8684], ["O", 0.7935, 0.6245, 0.6443], ["O", 0.9321, 0.1336, 0.8197], ["O", 0.6695, 0.3373, 0.9607], ["Ga", 0.2293, 0.1406, 0.8845], ["O", 0.5373, 0.5454, 0.6919], ["N", 0.6572, 0.1291, 0.6932], ["O", 0.0035, 0.3595, 0.7028], ["O", 0.1273, 0.5191, 0.7571], ["Ga", 0.4759, 0.8282, 0.8268], ["Ga", 0.1327, 0.7981, 0.7215], ["Ga", 0.0238, 0.1748, 0.667], ["O", 0.4349, 0.2869, 0.7652], ["O", 0.1603, 0.0015, 0.9111], ["Ga", 0.6544, 0.6573, 0.6619], ["O", 0.5203, 0.9804, 0.6436], ["Hf", 0.5324, 0.36, 0.8827], ["N", 0.359, 0.1868, 0.6492], ["O", 0.107, 0.9373, 0.7003], ["O", 0.4852, 0.6431, 0.9211], ["Hf", 0.3369, 0.4511, 0.9333], ["O", 0.3036, 0.696, 0.8063], ["N", 0.6069, 0.1879, 0.9011], ["O", 0.9075, 0.0457, 0.6998], ["O", 0.2872, 0.933, 0.7423], ["O", 0.4916, 0.51, 0.6415], ["N", 0.1918, 0.4118, 0.8335], ["Hf", 0.5327, 0.4841, 0.7763], ["Hf", 0.3648, 0.3648, 0.6737], ["Hf", 0.5951, 0.2193, 0.7817], ["O", 0.1721, 0.1764, 0.7451], ["Hf", 0.0009, 0.3516, 0.9259], ["O", 0.2923, 0.6514, 0.6453], ["Ga", 0.7663, 0.5003, 0.9377], ["O", 0.2937, 0.5125, 0.7], ["N", 0.381, 0.1907, 0.8598], ["Ga", 0.6798, 0.0099, 0.6662], ["Hf", 0.1967, 0.6884, 0.9377], ["O", 0.1586, 0.3451, 0.9582], ["N", 0.3607, 0.8323, 0.9123], ["O", 0.8623, 0.4339, 0.9137], ["O", 0.8524, 0.6631, 0.959], ["Ga", 0.5059, 0.8202, 0.9371], ["Ga", 0.0315, 0.249, 0.8492], ["O", 0.0297, 0.5091, 0.9598], ["Hf", 0.8253, 0.9956, 0.9315], ["N", 0.031, 0.0127, 0.6499], ["Ga", 0.9696, 0.5323, 0.7652], ["O", 0.6378, 0.8773, 0.8059], ["O", 0.9789, 0.1674, 0.9169], ["Hf", 0.9626, 0.5911, 0.8777], ["O", 0.4378, 0.2693, 0.7009], ["N", 0.6476, 0.9225, 0.9049], ["O", 0.7147, 0.1718, 0.8038], ["O", 0.1904, 0.5155, 0.9159], ["N", 0.434, 0.9339, 0.8534], ["O", 0.5297, 0.1559, 0.7405], ["Ga", 0.5228, 0.1818, 0.6738], ["O", 0.2067, 0.8676, 0.6442], ["Hf", 0.1639, 0.3577, 0.7334], ["Hf", 0.343, 0.8286, 0.6687], ["Hf", 0.3363, 0.1403, 0.7345], ["O", 0.754, 0.8197, 0.8538], ["O", 0.646, 0.6027, 0.7431], ["N", 0.8766, 0.9331, 0.7661]]}, "definitions": "The barrier for holes is the channel's valence edge less the insulator's, and that for electrons is the insulator's conduction edge less the channel's. By our own rule, the glass's valence edge passes over one filled level for every 20 anions, which in oxides usually puts it 0.2 to 0.7 eV under the highest, and with nitrogen can put it further. Its conduction edge passes over up to as many empty levels that are spread over fewer than ten atoms.", "run_times": ["r²SCAN and HSE06 on the channel's crystal (4 atoms): 11 s on 16 vCPUs (Intel Xeon).", "melt, quench and vibrations of the glass with PET-MAD, 6 runs (115 atoms): 1,397 to 2,280 s each on 4 vCPUs (AMD EPYC, Intel Xeon).", "r²SCAN relaxation of the glass in the DFT code, 6 runs (115 atoms): 350 to 626 s each on 16 vCPUs (Intel Xeon).", "levels of the glass in the DFT code, once with HSE06 and twice with dielectric-dependent PBE0, 6 runs (115 atoms): 727 to 950 s each on 16 vCPUs (Intel Xeon).", "melt and quench of the insulator on the channel with PET-MAD, 10 runs (296 atoms): 914 to 2,823 s each on 16 vCPUs (AMD EPYC, Intel Xeon).", "r²SCAN relaxation of the stack in the DFT code, 10 runs (386 atoms): 538 to 1,418 s each on 16 vCPUs (Intel Xeon)."]}